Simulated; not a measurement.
{"formula": "Ba3Ag2S4", "space_group": "C2/m", "property": "Bader charges", "method": {"name": "r²SCAN+rVV10, with Bader's analysis of the density", "program": "our DFT code", "known_error": "In our tests on over 100 crystals, our DFT code's and VASP's mean charges of an element differed by 0.01 e in the median, and by about 0.3 e at most, in perchlorates, where our DFT code's match a calculation with all the electrons."}, "notes": ["Sites are numbered by element in the order of the structure's list, and are given only where an element's atoms differ by 0.05 e or more.", "A Bader charge is not an oxidation state: in a salt it's usually smaller, and in an alloy it also counts how the atoms share the space.", "Our own script averages the atoms' charges, and gives any maximum of the density on a bond between two like atoms of a non-metal or metalloid to those atoms.", "The remaining notes are on the crystal's structure and ground state.", "r²SCAN+rVV10 puts Cu's and Ag's filled d levels too high, so such a compound's gap is typically 0.6 to 1.1 eV too narrow, and can close."], "structure": {"cell": {"a": 14.461, "b": 4.246, "c": 9.272, "beta": 124.04}, "sites": [["Ag", "4i", 0.3161, 0, 0.625], ["Ba", "2a", 0, 0, 0], ["Ba", "4i", 0.3662, 0, 0.278], ["S", "4i", 0.0833, 0, 0.4015], ["S", "4i", 0.32, 0, 0.9065]], "relaxed_in": "r²SCAN+rVV10", "starting_structure": "a calculated one from the Alexandria database"}, "values": {"mean_charges_e": {"Ag": 0.28, "Ba": 1.45, "S": -1.23}, "charges_of_unlike_sites_e": {"S1": -1.16, "S2": -1.3}, "mean_basin_volumes_Å3": {"Ag": 20.2, "Ba": 26.1, "S": 29.3}}, "ground_state": {"method": "r²SCAN+rVV10", "program": "our DFT code", "energy_above_hull_meV_per_atom": 10, "magnetic_order": "none"}, "run_times": {"this_property": ["Our DFT code, r²SCAN+rVV10 single point with Bader charges (9 atoms, 189 k-points): 10 s on 16 vCPUs (AMD EPYC)."]}}